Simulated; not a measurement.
{"material": "amorphous Nb₀.₉Ga₀.₁O₂.₄ on InGaAs₂", "family": "amorphous insulators on silicon, germanium and other cubic channels", "design": {"channel": "InGaAs2", "host": "Nb", "guest": "Ga", "share": 0.1, "nitrogen": 0}, "what": "one periodic stack of amorphous Nb₀.₉Ga₀.₁O₂.₄ and InGaAs₂(001), with two interfaces", "formula": "Ga28In24Nb36As40O108", "method": "A stack is periodic, with two abrupt interfaces on InGaAs₂(001), and has no native oxide, interlayer, hydrogen or fixed charge. Both of the channel's faces end in Ga and In. The insulator has just enough extra anions to take the electrons of the faces' cut bonds. The channel is an unstrained, ordered cell of eight atoms, and not a random alloy. The insulator was melted and quenched between the faces by the learned potential PET-MAD, with every mass set to 25 u, under restraints that keep the channel whole, its back bonds free of anions, the anions apart and the film unpolarised. Then r²SCAN relaxed it for up to about eight steps at one k-point, with the channel's inner planes held, and lined up the two sides by the potentials at their atoms. The insulator's edges are medians over 6 cells of the glass alone, which PET-MAD quenched and r²SCAN relaxed. They are from PBE0 with 1/ε∞ of exact exchange, in one snapshot of PET-MAD's zero-point and 300 K vibrations. The channel's edges are HSE06's at r²SCAN's lattice, with the valence edge raised as spin–orbit coupling raises r²SCAN's. The code is our DFT code, but for the channel's lattice and spin–orbit shift and the glass's ε∞, which are VASP's.", "check_against_measurements": {"summary": "This method failed its check, against internal photoemission from one group on 12 channels and photoemission from seven groups on silicon. Between channels, a change in the insulator's conduction edge over the channel's valence edge was 0.68 eV off (root mean square), where 0.5 was allowed and predicting no change gives 0.70. A change of insulator was 0.69 eV off for electrons, against 0.64, and 0.87 for holes, against 0.92. Without silica, both were about twice as far off as predicting no change. Against internal photoemission, the conduction edges of insulators other than silica lay 0.5 eV too low on silicon, on average, and 0.5 eV too high on germanium. Barriers for holes were 0.7 eV too high on average, and Al₂O₃'s and HfO₂'s on silicon 0.9 to 2.3 eV too high. Nine of the alloy channels weren't compared, SiGe among them. The channel's gap, which the barrier for electrons subtracts, is unchecked, as are the density, the permittivity and the bonds.", "properties": {}}, "caveats": ["The potential feels no long-range field, and it sets where the ions near the interface end up, and so the interface's dipole. Melting eight pairs again in r²SCAN moved their mean barriers by up to 0.7 eV, and the standard errors leave that out.", "A stack has a gap if r²SCAN gives it over 0.3 eV at its one k-point. The others are averaged in, and the mean is unsound if they are the majority.", "By our own rule, a cell is partly crystallised if its cations' strongest Bragg peak is over half a perfect crystal's. Glassy ones have 0.15 to 0.4 of it, and some lie between.", "The hybrid's gaps of these glasses can miss those of real films by about 2 eV either way. Silica's is 9.9 eV against a measured 8.9 (Afanas'ev and Stesmans, 2000)."], "this_stack": {"electron_barrier_ev": 1.454, "hole_barrier_ev": 3.434, "r2scan_gap_at_one_k_point_ev": 1.248}, "mean_of_all_stacks": {"electron_barrier_ev": 1.681, "hole_barrier_ev": 3.207, "percent_with_a_gap": 100.0}, "partly_crystallised": false, "strongest_bragg_peak_of_the_cations": 0.205, "mean_atom_of_the_channel_faces": {"bonds_to_insulator_anions": 2.438, "bonds_to_insulator_cations": 0.25, "bonds_along_the_face": 0.0, "share_with_under_four_bonds": 0.0}, "largest_force_left_ev_angstrom": 0.09, "quench_ps": 14.1, "structure_from_learned_potential": {"lattice_angstrom": [[11.782, 0.0, 0.0], [0.0, 11.782, 0.0], [0.0, 0.0, 36.472]], "sites_fractional": [["Ga", 0.0221, 0.9864, 0.3925], ["In", 0.2254, 0.2477, 0.4016], ["Ga", 0.0016, 0.5422, 0.4021], ["In", 0.2541, 0.7349, 0.4059], ["Ga", 0.4932, 0.0174, 0.3965], ["In", 0.7111, 0.2037, 0.4079], ["Ga", 0.4662, 0.447, 0.4023], ["In", 0.7675, 0.8243, 0.4126], ["As", 0.0976, 0.386, 0.3652], ["As", 0.3732, 0.1395, 0.3592], ["As", 0.1346, 0.8584, 0.356], ["As", 0.3872, 0.6116, 0.3648], ["As", 0.6174, 0.3611, 0.3658], ["As", 0.8842, 0.1232, 0.3666], ["As", 0.6107, 0.8784, 0.3639], ["As", 0.8649, 0.649, 0.3662], ["Ga", 0.9938, 0.2508, 0.324], ["In", 0.2531, 0.0025, 0.3203], ["Ga", 0.9953, 0.7456, 0.3224], ["In", 0.2455, 0.4975, 0.3233], ["Ga", 0.501, 0.2524, 0.3215], ["In", 0.7508, 0.0002, 0.3232], ["Ga", 0.5011, 0.7438, 0.324], ["In", 0.75, 0.5029, 0.3256], ["As", 0.1151, 0.125, 0.2826], ["As", 0.385, 0.375, 0.2826], ["As", 0.1151, 0.625, 0.2826], ["As", 0.385, 0.875, 0.2826], ["As", 0.6151, 0.125, 0.2826], ["As", 0.885, 0.375, 0.2826], ["As", 0.6151, 0.625, 0.2826], ["As", 0.885, 0.875, 0.2826], ["Ga", 0.0, 0.0, 0.2423], ["In", 0.25, 0.25, 0.2423], ["Ga", 0.0, 0.5, 0.2423], ["In", 0.25, 0.75, 0.2423], ["Ga", 0.5, 0.0, 0.2423], ["In", 0.75, 0.25, 0.2423], ["Ga", 0.5, 0.5, 0.2423], ["In", 0.75, 0.75, 0.2423], ["As", 0.1151, 0.375, 0.2019], ["As", 0.385, 0.125, 0.2019], ["As", 0.1151, 0.875, 0.2019], ["As", 0.385, 0.625, 0.2019], ["As", 0.6151, 0.375, 0.2019], ["As", 0.885, 0.125, 0.2019], ["As", 0.6151, 0.875, 0.2019], ["As", 0.885, 0.625, 0.2019], ["Ga", 0.0, 0.25, 0.1615], ["In", 0.25, 0.0, 0.1615], ["Ga", 0.0, 0.75, 0.1615], ["In", 0.25, 0.5, 0.1615], ["Ga", 0.5, 0.25, 0.1615], ["In", 0.75, 0.0, 0.1615], ["Ga", 0.5, 0.75, 0.1615], ["In", 0.75, 0.5, 0.1615], ["As", 0.1151, 0.125, 0.1211], ["As", 0.385, 0.375, 0.1211], ["As", 0.1151, 0.625, 0.1211], ["As", 0.385, 0.875, 0.1211], ["As", 0.6151, 0.125, 0.1211], ["As", 0.885, 0.375, 0.1211], ["As", 0.6151, 0.625, 0.1211], ["As", 0.885, 0.875, 0.1211], ["Ga", 0.993, 0.0089, 0.0818], ["In", 0.2454, 0.2584, 0.0794], ["Ga", 0.9964, 0.5039, 0.0829], ["In", 0.2448, 0.7536, 0.0787], ["Ga", 0.4982, 0.003, 0.0828], ["In", 0.7456, 0.2561, 0.0775], ["Ga", 0.4936, 0.503, 0.0792], ["In", 0.7377, 0.7612, 0.0809], ["As", 0.115, 0.3992, 0.0402], ["As", 0.3806, 0.1195, 0.0433], ["As", 0.1022, 0.8853, 0.041], ["As", 0.3774, 0.632, 0.0351], ["As", 0.6031, 0.3824, 0.0368], ["As", 0.8892, 0.1303, 0.0378], ["As", 0.6191, 0.9015, 0.041], ["As", 0.8738, 0.6243, 0.0452], ["Ga", 0.0273, 0.2511, 0.0026], ["In", 0.2283, 0.0191, 0.0013], ["Ga", 0.9594, 0.7716, 0.0075], ["In", 0.2384, 0.515, 0.9898], ["Ga", 0.5081, 0.2217, 0.0015], ["In", 0.7604, 0.014, 0.9908], ["Ga", 0.4918, 0.7839, 0.0041], ["In", 0.741, 0.5187, 0.9981], ["O", 0.5545, 0.3696, 0.8364], ["O", 0.7406, 0.1641, 0.7177], ["Nb", 0.9843, 0.4961, 0.7123], ["Nb", 0.7691, 0.9781, 0.5085], ["Nb", 0.2981, 0.3028, 0.4783], ["O", 0.0299, 0.5864, 0.5295], ["O", 0.5298, 0.6267, 0.8478], ["Nb", 0.4149, 0.5734, 0.4796], ["O", 0.6283, 0.8438, 0.8307], ["Nb", 0.9237, 0.5318, 0.4979], ["O", 0.2095, 0.9863, 0.7938], ["O", 0.8744, 0.1114, 0.5123], ["O", 0.4721, 0.2748, 0.5041], ["Nb", 0.6636, 0.7029, 0.5009], ["O", 0.2152, 0.7371, 0.8488], ["O", 0.8154, 0.629, 0.9577], ["O", 0.211, 0.0256, 0.5797], ["O", 0.6889, 0.3898, 0.7388], ["Nb", 0.2007, 0.6533, 0.729], ["O", 0.0338, 0.7334, 0.8911], ["Ga", 0.7885, 0.4779, 0.8703], ["O", 0.2102, 0.3749, 0.9569], ["Nb", 0.8269, 0.2861, 0.9337], ["O", 0.2508, 0.977, 0.5017], ["Nb", 0.6514, 0.3782, 0.7935], ["O", 0.6078, 0.6953, 0.9826], ["O", 0.7609, 0.4497, 0.8199], ["O", 0.8002, 0.1221, 0.9418], ["O", 0.3984, 0.2285, 0.6717], ["O", 0.5, 0.159, 0.7439], ["O", 0.4408, 0.0752, 0.5472], ["O", 0.0484, 0.8916, 0.8295], ["O", 0.6511, 0.4873, 0.896], ["O", 0.158, 0.1797, 0.986], ["O", 0.2355, 0.8419, 0.9297], ["O", 0.6648, 0.968, 0.7644], ["O", 0.3352, 0.3701, 0.8123], ["O", 0.1956, 0.7392, 0.7723], ["Nb", 0.1407, 0.7208, 0.9298], ["O", 0.6891, 0.2957, 0.5402], ["Nb", 0.0935, 0.248, 0.7752], ["O", 0.4745, 0.0733, 0.9193], ["O", 0.1408, 0.0701, 0.4179], ["O", 0.0976, 0.6543, 0.4205], ["Nb", 0.8029, 0.2526, 0.5071], ["O", 0.278, 0.0596, 0.9478], ["O", 0.7701, 0.9467, 0.4613], ["Nb", 0.9001, 0.6999, 0.7623], ["O", 0.3208, 0.458, 0.4973], ["O", 0.5195, 0.6425, 0.5133], ["O", 0.1616, 0.3107, 0.4582], ["O", 0.6574, 0.252, 0.9096], ["O", 0.5702, 0.0872, 0.637], ["O", 0.4888, 0.8651, 0.8936], ["O", 0.0259, 0.3573, 0.7471], ["Nb", 0.525, 0.2242, 0.6383], ["O", 0.7657, 0.7495, 0.7399], ["O", 0.1308, 0.2911, 0.8222], ["O", 0.8799, 0.5416, 0.7499], ["O", 0.1868, 0.5204, 0.7725], ["O", 0.514, 0.5186, 0.4455], ["Nb", 0.3668, 0.1964, 0.7223], ["O", 0.9552, 0.7269, 0.4863], ["O", 0.3511, 0.5907, 0.7304], ["O", 0.7566, 0.2637, 0.4603], ["O", 0.1612, 0.5026, 0.8515], ["O", 0.6535, 0.091, 0.5184], ["Nb", 0.1683, 0.6224, 0.8142], ["O", 0.3327, 0.679, 0.4564], ["O", 0.0097, 0.6637, 0.809], ["Nb", 0.2552, 0.9974, 0.4486], ["O", 0.0352, 0.8099, 0.6367], ["O", 0.2185, 0.1948, 0.7492], ["Nb", 0.6761, 0.8186, 0.7798], ["Nb", 0.9929, 0.6572, 0.6276], ["O", 0.2493, 0.224, 0.5247], ["Nb", 0.6469, 0.8735, 0.8804], ["Nb", 0.2859, 0.0773, 0.5394], ["Nb", 0.9196, 0.7487, 0.8541], ["O", 0.965, 0.2853, 0.9583], ["O", 0.9425, 0.5085, 0.4484], ["O", 0.1675, 0.8563, 0.4464], ["Ga", 0.0326, 0.7753, 0.4463], ["O", 0.3733, 0.4451, 0.8842], ["O", 0.68, 0.9227, 0.941], ["Nb", 0.3678, 0.4795, 0.7681], ["O", 0.3466, 0.6024, 0.8069], ["Nb", 0.2503, 0.3708, 0.8545], ["Nb", 0.3783, 0.942, 0.9239], ["Nb", 0.5207, 0.4858, 0.8688], ["Nb", 0.7459, 0.3103, 0.7005], ["O", 0.375, 0.9364, 0.4223], ["Nb", 0.9725, 0.7536, 0.5415], ["O", 0.2276, 0.5953, 0.9386], ["O", 0.8654, 0.3604, 0.8898], ["O", 0.1115, 0.5891, 0.6127], ["O", 0.5942, 0.0906, 0.4241], ["O", 0.1023, 0.9778, 0.7288], ["O", 0.9724, 0.0214, 0.6004], ["O", 0.6756, 0.7304, 0.9059], ["O", 0.8126, 0.7493, 0.8064], ["O", 0.9967, 0.118, 0.7827], ["O", 0.248, 0.2533, 0.8923], ["O", 0.3309, 0.0345, 0.7091], ["O", 0.8775, 0.8809, 0.5339], ["O", 0.9023, 0.6877, 0.5828], ["O", 0.9542, 0.8595, 0.7621], ["O", 0.6786, 0.224, 0.7912], ["Ga", 0.6482, 0.1168, 0.7563], ["O", 0.842, 0.8469, 0.9838], ["O", 0.3884, 0.8502, 0.8182], ["O", 0.1677, 0.9927, 0.651], ["O", 0.753, 0.3798, 0.9648], ["O", 0.0273, 0.6695, 0.7278], ["O", 0.9412, 0.874, 0.4197], ["O", 0.612, 0.1277, 0.9795], ["O", 0.0911, 0.8293, 0.5617], ["O", 0.5481, 0.7349, 0.7726], ["O", 0.1382, 0.5157, 0.7016], ["O", 0.3196, 0.1453, 0.4568], ["O", 0.2868, 0.9738, 0.8755], ["Nb", 0.2665, 0.2361, 0.9449], ["O", 0.3613, 0.3557, 0.4272], ["O", 0.36, 0.3533, 0.7348], ["Nb", 0.5473, 0.2051, 0.5396], ["O", 0.7836, 0.6019, 0.5141], ["O", 0.4222, 0.8732, 0.9688], ["Nb", 0.632, 0.1091, 0.9237], ["O", 0.5031, 0.2633, 0.5874], ["O", 0.9041, 0.3773, 0.5127], ["O", 0.6647, 0.032, 0.8781], ["O", 0.6637, 0.8446, 0.5211], ["O", 0.4097, 0.2626, 0.9634], ["Nb", 0.725, 0.7554, 0.9535], ["Ga", 0.4556, 0.7128, 0.8132], ["O", 0.9317, 0.5729, 0.6676], ["O", 0.8547, 0.6159, 0.8678], ["O", 0.0581, 0.7228, 0.9722], ["O", 0.5233, 0.4751, 0.7755], ["Nb", 0.2112, 0.9408, 0.6969], ["O", 0.2336, 0.7801, 0.6969], ["O", 0.6811, 0.7225, 0.4526], ["Nb", 0.0886, 0.9388, 0.6072], ["Nb", 0.0508, 0.9647, 0.7834], ["Nb", 0.2481, 0.8922, 0.8354], ["O", 0.6452, 0.3143, 0.6592], ["O", 0.8245, 0.8558, 0.872], ["O", 0.8885, 0.3676, 0.6907]]}, "structure_after_r2scan": {"lattice_angstrom": [[11.782, 0.0, 0.0], [0.0, 11.782, 0.0], [0.0, 0.0, 36.472]], "sites_fractional": [["Ga", 0.0228, 0.9832, 0.3929], ["In", 0.2246, 0.239, 0.4023], ["Ga", 0.0088, 0.538, 0.4004], ["In", 0.2603, 0.7344, 0.4069], ["Ga", 0.4949, 0.0155, 0.398], ["In", 0.713, 0.1992, 0.4063], ["Ga", 0.4704, 0.445, 0.4014], ["In", 0.7693, 0.8157, 0.4123], ["As", 0.1015, 0.3809, 0.365], ["As", 0.3755, 0.1372, 0.3601], ["As", 0.1371, 0.8561, 0.3568], ["As", 0.3904, 0.61, 0.365], ["As", 0.6193, 0.3581, 0.3648], ["As", 0.8867, 0.1208, 0.3662], ["As", 0.6112, 0.8752, 0.3648], ["As", 0.8684, 0.6466, 0.3661], ["Ga", 0.9948, 0.2494, 0.3233], ["In", 0.2533, 0.0023, 0.3208], ["Ga", 0.9966, 0.7462, 0.3224], ["In", 0.2464, 0.4974, 0.3235], ["Ga", 0.5001, 0.2509, 0.3214], ["In", 0.7497, 0.9984, 0.3234], ["Ga", 0.5011, 0.744, 0.3238], ["In", 0.7503, 0.5024, 0.3255], ["As", 0.1151, 0.125, 0.2826], ["As", 0.385, 0.375, 0.2826], ["As", 0.1151, 0.625, 0.2826], ["As", 0.385, 0.875, 0.2826], ["As", 0.6151, 0.125, 0.2826], ["As", 0.885, 0.375, 0.2826], ["As", 0.6151, 0.625, 0.2826], ["As", 0.885, 0.875, 0.2826], ["Ga", 0.0, 0.0, 0.2423], ["In", 0.25, 0.25, 0.2423], ["Ga", 0.0, 0.5, 0.2423], ["In", 0.25, 0.75, 0.2423], ["Ga", 0.5, 0.0, 0.2423], ["In", 0.75, 0.25, 0.2423], ["Ga", 0.5, 0.5, 0.2423], ["In", 0.75, 0.75, 0.2423], ["As", 0.1151, 0.375, 0.2019], ["As", 0.385, 0.125, 0.2019], ["As", 0.1151, 0.875, 0.2019], ["As", 0.385, 0.625, 0.2019], ["As", 0.6151, 0.375, 0.2019], ["As", 0.885, 0.125, 0.2019], ["As", 0.6151, 0.875, 0.2019], ["As", 0.885, 0.625, 0.2019], ["Ga", 0.0, 0.25, 0.1615], ["In", 0.25, 0.0, 0.1615], ["Ga", 0.0, 0.75, 0.1615], ["In", 0.25, 0.5, 0.1615], ["Ga", 0.5, 0.25, 0.1615], ["In", 0.75, 0.0, 0.1615], ["Ga", 0.5, 0.75, 0.1615], ["In", 0.75, 0.5, 0.1615], ["As", 0.1151, 0.125, 0.1211], ["As", 0.385, 0.375, 0.1211], ["As", 0.1151, 0.625, 0.1211], ["As", 0.385, 0.875, 0.1211], ["As", 0.6151, 0.125, 0.1211], ["As", 0.885, 0.375, 0.1211], ["As", 0.6151, 0.625, 0.1211], ["As", 0.885, 0.875, 0.1211], ["Ga", 0.9971, 0.0049, 0.0816], ["In", 0.2519, 0.2523, 0.0796], ["Ga", 0.0015, 0.4986, 0.0829], ["In", 0.2511, 0.7477, 0.0791], ["Ga", 0.5036, 0.9975, 0.0829], ["In", 0.7498, 0.2525, 0.0776], ["Ga", 0.4987, 0.4979, 0.079], ["In", 0.7453, 0.7539, 0.0814], ["As", 0.1225, 0.393, 0.0404], ["As", 0.387, 0.1128, 0.0431], ["As", 0.1087, 0.8788, 0.0416], ["As", 0.3851, 0.6256, 0.0354], ["As", 0.6079, 0.375, 0.0362], ["As", 0.8957, 0.1271, 0.0381], ["As", 0.6293, 0.896, 0.042], ["As", 0.8794, 0.6167, 0.0454], ["Ga", 0.0394, 0.2426, 0.003], ["In", 0.2364, 0.0091, 0.0016], ["Ga", 0.9697, 0.7614, 0.0083], ["In", 0.2472, 0.5054, 0.9906], ["Ga", 0.5191, 0.209, 0.0012], ["In", 0.7715, 0.0043, 0.9918], ["Ga", 0.5104, 0.7698, 0.0062], ["In", 0.7465, 0.5131, 0.9982], ["O", 0.595, 0.3436, 0.8353], ["O", 0.7825, 0.1435, 0.7165], ["Nb", 0.0256, 0.4715, 0.7097], ["Nb", 0.7785, 0.9603, 0.5092], ["Nb", 0.3094, 0.2982, 0.4763], ["O", 0.053, 0.5853, 0.5267], ["O", 0.5668, 0.5995, 0.8453], ["Nb", 0.4229, 0.5707, 0.4796], ["O", 0.6652, 0.8211, 0.8305], ["Nb", 0.9449, 0.5229, 0.4964], ["O", 0.2294, 0.953, 0.7965], ["O", 0.874, 0.1015, 0.5086], ["O", 0.4799, 0.2467, 0.5032], ["Nb", 0.681, 0.6784, 0.5003], ["O", 0.2441, 0.722, 0.8451], ["O", 0.8355, 0.6229, 0.959], ["O", 0.1962, 0.0332, 0.5785], ["O", 0.7289, 0.3673, 0.7378], ["Nb", 0.2409, 0.6285, 0.7256], ["O", 0.0661, 0.7321, 0.8897], ["Ga", 0.8237, 0.4664, 0.869], ["O", 0.2245, 0.3641, 0.9577], ["Nb", 0.8407, 0.278, 0.9342], ["O", 0.257, 0.9767, 0.502], ["Nb", 0.6917, 0.3574, 0.7926], ["O", 0.627, 0.6799, 0.985], ["O", 0.7989, 0.4331, 0.8186], ["O", 0.8146, 0.1132, 0.9429], ["O", 0.4413, 0.2052, 0.6711], ["O", 0.5429, 0.1322, 0.7425], ["O", 0.4358, 0.0722, 0.5527], ["O", 0.0322, 0.8757, 0.8255], ["O", 0.6849, 0.4713, 0.8947], ["O", 0.1674, 0.1672, 0.9853], ["O", 0.2546, 0.8326, 0.9343], ["O", 0.7112, 0.947, 0.7642], ["O", 0.3733, 0.351, 0.8118], ["O", 0.2343, 0.7137, 0.7694], ["Nb", 0.158, 0.713, 0.9319], ["O", 0.7036, 0.271, 0.532], ["Nb", 0.1334, 0.2212, 0.7722], ["O", 0.4934, 0.0598, 0.9193], ["O", 0.1395, 0.0671, 0.4188], ["O", 0.1021, 0.6522, 0.419], ["Nb", 0.8271, 0.2508, 0.5019], ["O", 0.2991, 0.0477, 0.9492], ["O", 0.7657, 0.9323, 0.4621], ["Nb", 0.9386, 0.6726, 0.7614], ["O", 0.339, 0.4485, 0.4977], ["O", 0.5318, 0.6331, 0.5131], ["O", 0.1697, 0.3074, 0.4581], ["O", 0.6732, 0.2414, 0.9094], ["O", 0.6165, 0.0702, 0.6352], ["O", 0.5086, 0.8509, 0.8934], ["O", 0.0698, 0.3323, 0.744], ["Nb", 0.5661, 0.2055, 0.6366], ["O", 0.7998, 0.7176, 0.7409], ["O", 0.1703, 0.2662, 0.8188], ["O", 0.9204, 0.5144, 0.7476], ["O", 0.2227, 0.4949, 0.7708], ["O", 0.5188, 0.516, 0.4448], ["Nb", 0.4095, 0.1696, 0.7209], ["O", 0.9581, 0.7159, 0.4852], ["O", 0.3887, 0.5649, 0.7297], ["O", 0.7795, 0.2659, 0.4554], ["O", 0.1971, 0.4826, 0.8493], ["O", 0.6512, 0.0499, 0.5246], ["Nb", 0.2017, 0.5995, 0.8105], ["O", 0.3351, 0.6747, 0.4577], ["O", 0.0455, 0.639, 0.8064], ["Nb", 0.256, 0.9914, 0.4487], ["O", 0.0844, 0.7764, 0.6361], ["O", 0.2606, 0.1663, 0.7477], ["Nb", 0.7146, 0.7973, 0.7798], ["Nb", 0.0237, 0.6332, 0.6243], ["O", 0.255, 0.2234, 0.5239], ["Nb", 0.6643, 0.8574, 0.8808], ["Nb", 0.2843, 0.0785, 0.54], ["Nb", 0.9447, 0.7443, 0.8548], ["O", 0.9779, 0.2768, 0.9589], ["O", 0.9556, 0.4989, 0.4471], ["O", 0.1662, 0.853, 0.448], ["Ga", 0.0329, 0.7694, 0.4449], ["O", 0.4072, 0.4201, 0.8826], ["O", 0.6973, 0.9098, 0.9409], ["Nb", 0.4065, 0.4531, 0.7678], ["O", 0.3811, 0.5821, 0.8055], ["Nb", 0.2832, 0.3509, 0.8537], ["Nb", 0.3993, 0.9299, 0.926], ["Nb", 0.5564, 0.4602, 0.8673], ["Nb", 0.7855, 0.2892, 0.699], ["O", 0.3762, 0.9294, 0.4226], ["Nb", 0.9936, 0.747, 0.5401], ["O", 0.2446, 0.5868, 0.9395], ["O", 0.8892, 0.345, 0.8902], ["O", 0.1335, 0.5568, 0.6067], ["O", 0.5964, 0.09, 0.4256], ["O", 0.1463, 0.951, 0.7277], ["O", 0.9792, 0.9802, 0.61], ["O", 0.69, 0.7152, 0.9069], ["O", 0.8515, 0.7325, 0.8057], ["O", 0.0314, 0.0942, 0.778], ["O", 0.2656, 0.2403, 0.8924], ["O", 0.3717, 0.0092, 0.7073], ["O", 0.9036, 0.8779, 0.5325], ["O", 0.9276, 0.6789, 0.5816], ["O", 0.991, 0.8297, 0.7553], ["O", 0.7213, 0.2035, 0.7902], ["Ga", 0.6923, 0.0957, 0.7553], ["O", 0.8548, 0.8397, 0.9847], ["O", 0.4379, 0.8293, 0.8179], ["O", 0.2026, 0.9688, 0.6495], ["O", 0.7673, 0.3739, 0.9649], ["O", 0.0674, 0.6397, 0.7266], ["O", 0.9413, 0.8717, 0.4201], ["O", 0.6235, 0.1152, 0.9793], ["O", 0.1153, 0.8183, 0.5606], ["O", 0.5855, 0.7154, 0.771], ["O", 0.1802, 0.4918, 0.6984], ["O", 0.3211, 0.1399, 0.4548], ["O", 0.313, 0.9501, 0.8761], ["Nb", 0.2795, 0.2254, 0.9455], ["O", 0.3691, 0.3501, 0.4269], ["O", 0.4015, 0.3262, 0.7354], ["Nb", 0.5597, 0.1798, 0.5384], ["O", 0.7974, 0.5718, 0.5127], ["O", 0.4498, 0.8601, 0.969], ["Nb", 0.6513, 0.0974, 0.9232], ["O", 0.5409, 0.247, 0.5866], ["O", 0.9325, 0.3685, 0.5125], ["O", 0.6826, 0.0165, 0.8781], ["O", 0.6959, 0.8134, 0.5234], ["O", 0.4228, 0.2517, 0.9628], ["Nb", 0.7408, 0.7446, 0.9544], ["Ga", 0.4953, 0.6864, 0.8108], ["O", 0.9702, 0.5487, 0.6655], ["O", 0.8893, 0.6032, 0.8671], ["O", 0.0702, 0.7117, 0.9732], ["O", 0.5617, 0.4538, 0.7753], ["Nb", 0.2513, 0.9162, 0.6946], ["O", 0.2758, 0.7555, 0.6946], ["O", 0.6945, 0.7062, 0.4524], ["Nb", 0.1088, 0.9179, 0.6078], ["Nb", 0.0741, 0.9378, 0.7811], ["Nb", 0.2981, 0.8674, 0.8346], ["O", 0.6835, 0.2957, 0.6583], ["O", 0.8469, 0.8386, 0.8765], ["O", 0.928, 0.3444, 0.6888]]}, "definitions": "The barrier for holes is the channel's valence edge less the insulator's, and that for electrons is the insulator's conduction edge less the channel's. By our own rule, the glass's valence edge passes over one filled level for every 20 anions, which in oxides usually puts it 0.2 to 0.7 eV under the highest, and with nitrogen can put it further. Its conduction edge passes over up to as many empty levels that are spread over fewer than ten atoms.", "run_times": ["r²SCAN and HSE06 on the channel's crystal in our DFT code (8 atoms): 279 s on 16 vCPUs (AMD EPYC).", "melt, quench and vibrations of the glass with PET-MAD, 6 runs (102 atoms): 2,081 to 2,597 s each on 4 vCPUs (AMD EPYC).", "r²SCAN relaxation of the glass in our DFT code, 6 runs (102 atoms): 242 to 1,016 s each on 16 vCPUs (AMD EPYC, Intel Xeon).", "levels of the glass in our DFT code, once with HSE06 and twice with dielectric-dependent PBE0, 6 runs (102 atoms): 358 to 429 s each on 16 vCPUs (AMD EPYC).", "melt and quench of the insulator on the channel with PET-MAD, 10 runs (236 atoms): 868 to 1,286 s each on 16 vCPUs (AMD EPYC).", "r²SCAN relaxation of the stack in our DFT code, 10 runs (236 atoms): 397 to 866 s each on 16 vCPUs (AMD EPYC, Intel Xeon)."]}